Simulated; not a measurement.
{"formula": "Y4AgZn3", "space_group": "R-3m", "property": "electric field gradients and quadrupole couplings", "method": {"name": "r²SCAN", "program": "dft", "known_error": "In our tests on 74 crystals, 83 quadrupole couplings of various elements lay typically 10% from the measured ones, and within 25% four times in five, though small ones can be far off."}, "notes": ["The gradients are for atoms at rest. Vzz is the tensor's principal value of largest size. A coupling is the size of eQVzz/h, for the isotope's tabulated quadrupole moment Q (Stone, IAEA, INDC(NDS)-0833, 2021). A site's number counts its element's sites in the structure's order."], "caution": "Some of these results are doubtful; see the notes after them.", "values": {"sites": {"Y1": {"Vzz_1e21_V_per_m2": 0.31, "asymmetry": 0.0}, "Y2": {"Vzz_1e21_V_per_m2": -0.43, "asymmetry": 0.0}, "Ag": {"Vzz_1e21_V_per_m2": null}, "Zn1": {"Vzz_1e21_V_per_m2": -0.24, "asymmetry": 0.0, "Vzz_axis": "along c (towards a neighbouring Y)", "isotope": "67Zn", "quadrupole_coupling_size_MHz": 0.7, "highest_NQR_line_MHz": 0.21}, "Zn2": {"Vzz_1e21_V_per_m2": 0.07, "asymmetry": 0.0, "Vzz_axis": "along c (towards a neighbouring Y)", "isotope": "67Zn", "quadrupole_coupling_size_MHz": 0.198, "highest_NQR_line_MHz": 0.059}}}, "structure": {"cell": {"a": 5.064, "c": 24.792}, "sites": [["Y", "6c", 0, 0, 0.1265], ["Y", "6c", 0, 0, 0.3765], ["Ag", "3a", 0, 0, 0], ["Zn", "3b", 0, 0, 0.5], ["Zn", "6c", 0, 0, 0.2493]], "relaxed_in": "r²SCAN", "starting_structure": "a calculated one from the Alexandria database"}, "ground_state": {"method": "r²SCAN", "program": "dft", "energy_above_hull_meV_per_atom": 4, "magnetic_order": "none"}, "notes_on_the_results": {"notes": ["In 10²¹ V/m², Vzz comes out as −0.19 (asymmetry 0.00) at Ag. That isn't given as a value, since it changes much with the k-points.", "At Zn1, a coarser mesh of k-points changes the gradient by 6%.", "At Y1 and Y2, a coarser mesh of k-points may change the gradient by up to a quarter, or by 0.04 × 10²¹ V/m² where it is small."]}, "run_times": {"this_property": ["r²SCAN single point with electric field gradients, 2 runs (8 atoms): 9 s (1,323 k-points) and 17 s (2,048 k-points) on 16 vCPUs (AMD EPYC)."]}}